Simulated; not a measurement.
{"formula": "MgCuSi", "space_group": "C2/m", "property": "orbital make-up of the electronic states", "method": {"name": "r²SCAN, with Löwdin's projections of the states", "program": "our DFT code", "known_error": "In our tests on 61 crystals, our DFT code and VASP agreed within 0.05 eV on a centre and 1 point on a share nine times in ten, but another choice of orbitals often changes a share by 10 to 60% of itself, and typically moves a centre by 0.1 eV, or by 0.3 for an early metal's d and 0.7 for a metal's p."}, "notes": ["Our DFT code projects the states on free atoms' orbitals, made orthogonal by Löwdin's method, and our own script averages over energy, so counts and shares are approximate.", "A shell's centre is the mean energy of the middle 80% of its filled states, over all its element's atoms, and its marks are the means around their 10% and 90% points. Its count includes its share of the bonds, so a formally empty shell has one too.", "Energies are from the Fermi level, and states are counted down to −12 eV, or −17 for Si 3p. A shell may have gaps between its marks, so its centre is a mean and needn't be a level. Weight in a distant band can pull a mark far out, and the centre too.", "Densities of states are of both spins, and are converged to about 5%, except beside narrow peaks and in dips. Those at the Fermi level are averaged over about 0.1 eV, so beside a steep edge they take in its tail.", "The rest of the states lies in shells that aren't named, such as most elements' outer s, or in no orbital, as between the atoms. Most metals' empty p shells aren't projected on, so their neighbours' counts and shares take in part of that weight."], "caution": "The crystal's structure or ground state is in some doubt; see the notes after the results.", "structure": {"cell": {"a": 9.37, "b": 4.005, "c": 6.396, "beta": 130.16}, "sites": [["Mg", "4i", 0.0557, 0, 0.2954], ["Cu", "4i", 0.3253, 0, 0.891], ["Si", "4i", 0.3446, 0, 0.2885]], "relaxed_in": "r²SCAN", "starting_structure": "a calculated one from the Alexandria database"}, "values": {"filled_shells": {"Cu 3d": {"electrons_per_atom": 9.7, "centre_eV": -3.87, "lower_mark_eV": -4.8, "upper_mark_eV": -2.8}, "Si 3p": {"electrons_per_atom": 3.7, "centre_eV": -3.83, "lower_mark_eV": -7.3, "upper_mark_eV": -0.9}}, "states_at_the_fermi_level_per_eV_per_atom": 0.23, "mean_states_per_eV_per_atom_in_ranges_from_the_fermi_level": {"−1.5 to 0 eV": 0.31, "−0.3 to 0 eV": 0.25, "0 to 0.3 eV": 0.23, "0 to 1.5 eV": 0.26}, "shares_at_the_fermi_level_percent": {"Si 3p": 51, "Cu 3d": 11, "the rest": 38}, "states_at_the_fermi_level_per_eV_per_atom_of_its_element": {"Cu 3d": 0.074, "Si 3p": 0.35}}, "ground_state": {"method": "r²SCAN", "program": "our DFT code", "energy_above_hull_meV_per_atom": 82, "magnetic_order": "none"}, "notes_on_the_results": {"notes": ["Within 1.5 eV of the Fermi level the density of states, per eV and atom and averaged over about 0.1 eV, is highest (0.36) at −1.05 eV. Within 1.5 eV of the Fermi level it is lowest (0.23) at +0.05 eV.", "The remaining notes are on the crystal's structure and ground state.", "Another structure of this formula, one from Alexandria in space group P4/nmm, lies 43 meV per atom below the crystal."]}, "run_times": {"this_property": ["Our DFT code, r²SCAN single point with density of states (6 atoms, 10×10×10 k-mesh, 19×19×19 k-mesh for the density of states): 46 s on 16 vCPUs (Intel Xeon)."]}}